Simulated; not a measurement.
{"formula": "URu3B2", "space_group": "P6/mmm", "property": "optical response and colour of a metal", "method": {"name": "r²SCAN", "program": "dft", "known_error": "In our tests on 21 metals, its reflectance near 633 nm missed the measured one by 4 percentage points in the median, but by 19 to 28 in copper, TiN and AuAl₂, and in an earlier test by 38 in VN."}, "notes": ["The spectrum is that of independent particles, without local fields or spin–orbit coupling. The free electrons' damping isn't calculated, but taken as 0.1 eV. The transitions between bands are smeared by 0.1 eV, and their lifetimes, which would smooth peaks and dips, are left out.", "A reflectance is a flat surface's at normal incidence, and the colour is that of its mirror reflection in daylight. They and ε are means over polarisations. The film is free-standing and has that mean ε, and the sunlight is AM1.5G. The sphere is far smaller than the wavelength, and a value for a range is a mean over photon energy.", "These are the figures of the magnetic order that is given, and can change much with that order. The plasma energy and colour can be far off if the moments are false. Correlation, which makes the electrons of a narrow f band heavier, is left out, so the real plasma energies are probably lower. r²SCAN misplaces the f levels of uranium, so the transitions from or to them are unreliable.", "The lowest plasmon is taken as the first energy at which ε₁ rises through zero with an ε₂ under 2, or under 5 if that zero is sharp. The strongest peak of energy loss can lie far higher. Over 8 eV ε₁ often grazes zero, so the plasmon can be many eV wide, and another zero could have counted. Its energy hasn't been tested against measurement.", "The remaining notes are on the crystal's structure and ground state.", "A partly filled 5f shell has several states in r²SCAN, and a calculation can end in one that is up to 0.1 eV per atom above the lowest, with another gap and another ranking of the magnetic orders. In our tests, r²SCAN's volumes for metals with moments on uranium ran from 4% too small to 7% too large.", "DFT can miss strong correlation in the 5f bands of uranium, so the real states at the Fermi level may be quite different.", "r²SCAN can give a metal moments that are too large, or that the real one lacks, and can choose the wrong order."], "caution": "The crystal's structure or ground state is in some doubt; see the notes after the results.", "structure": {"cell": {"a": 5.472, "c": 2.982}, "sites": [["U", "1a", 0, 0, 0], ["Ru", "3g", 0.5, 0, 0.5], ["B", "2c", "1/3", "2/3", 0]], "relaxed_in": "r²SCAN", "starting_structure": "a calculated one from the Materials Project"}, "values": {"unscreened_plasma_energy_of_free_electrons_eV": 3.35, "least_unscreened_plasma_energy_over_polarisations_eV": 3.0, "polarisation_of_plasmon_and_onset": "along c", "lowest_plasmon_eV": 15.97, "interband_onset_eV": null, "reflectance_percent": {"450 nm": 56, "550 nm": 56, "633 nm": 57, "650 nm": 58}, "permittivity_at_633_nm": {"ε1": 5.5, "ε2": 30}, "interband_ε2": {"0.5 eV": 36, "0.75 eV": 44, "1 eV": 40, "1.25 eV": 43, "1.5 eV": 31, "2 eV": 28, "3 eV": 20, "5 eV": 9.5}, "colour_CIELAB": {"L*": 79, "a*": 0, "b*": 0, "C*": 1}, "sunlight_absorbed_by_an_opaque_piece_percent": 42, "daylight_through_a_10_nm_film_percent": 16, "width_of_hyperbolic_range_eV": 0.0, "absorption_of_a_small_sphere_in_water_um2_per_um3": {"400 to 700 nm": 9.9, "700 to 1350 nm": 3.6}, "mean_interband_ε2_from_800_to_2500_nm": 40}, "ground_state": {"method": "r²SCAN", "program": "dft", "energy_above_hull_meV_per_atom": 0, "magnetic_order": "ferromagnetic"}, "notes_on_the_results": {"notes": ["The free electrons' plasma energy is 3.35 eV (3.0 across c and 4.0 along c). The plasmon is given for light polarised along c, where the crystal conducts best. That polarisation's ε₁ first rises through zero at 0.57 eV, but with an ε₂ of 28 that is too damped to count as a plasmon. The lowest zero that is sharp, or has little loss, is the plasmon at 15.97 eV.", "Up to 8 eV, the mean ε₂ of the transitions between bands has a local peak of 45 at 0.7 eV. For light polarised along c, the ε₂ of the transitions between bands is already over 1 at 0.3 eV, the lowest energy that is looked at, so no onset is given. A clear window, in which it stays under 1 just above the plasmon, is looked for only where the plasmon lies under 5 eV.", "At 633 nm, depending on the polarisation, it reflects 55% across c and 61% along c, a contrast of 6 points.", "The absorption of a small sphere of it in water has no strong, clear peak between 0.5 and 5 eV, but rises to 56 μm² per μm³ by 5 eV. The sphere's plasmon needs ε₁ near −3.5 and a small ε₂.", "From 6.29 eV to 7.65 eV, ε₁ is negative for one polarisation and positive for another, and that is the widest of several such stretches. But to count as hyperbolic it has to be larger in size than ε₂ in both, and no such range is 0.05 eV wide. Within that stretch it comes nearest at 6.84 eV, where ε is 1.1 + 6.7i across c and −2.2 + 8.4i along c.", "The remaining notes are on the crystal's structure and ground state.", "The ground state's moments on uranium are the spins alone, without the orbital moments that spin–orbit coupling brings. The real moments on uranium, and their order, may be quite different, and in many such metals they vanish.", "Spin–orbit coupling takes the ground state's density of states at the Fermi level from 0.54 to 0.43 per eV per atom."]}, "run_times": {"this_property": ["r²SCAN single point with independent-particle optics (6 atoms, 1,700 k-points, 53 empty bands, spin-polarised): 14 min on 4 vCPUs (AMD EPYC)."]}}